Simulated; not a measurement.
{"series": "A molecule breaks one of a surface atom's bonds (the etchant: HF; the proton's relay: HF; the surface: Si(100)-(2×1), with one H on each dimer atom; the site: 1; the atom's end groups at first: F; the kind of bond: one to the solid; the earlier steps' gas: HF)", "what_changes": "the number of earlier steps on that atom, and where an atom has unlike bonds the one that breaks", "about": "These values are gathered from the members' own records, and the series may have further members that aren't given here. A pair of members is compared in the methods that have both. The methods disagree on it if two put it in opposite orders, each by more than any stated margin, and it's otherwise too close to tell if one is within that margin. Signs are counted likewise. A percentage is null where the mean size is within the margin. Agreement between methods doesn't show that they're right.", "quantities": [{"quantity": "the barrier from the lowest earlier minimum on the surface to the saddle, in eV", "methods_and_checks": [{"for": ["0, (*Si)₂(*SiH)SiF, bond to *Si (a back bond)", "0, (*Si)₂(*SiH)SiF, bond to *SiH (a dimer bond)", "2, (*Si)SiF₃, bond to *Si (a back bond)"], "about": "Plane-wave PAW DFT on slabs in the DFT code, with no zero-point terms. A learned potential proposed the structures, r²SCAN+rVV10 converged them, and any other method is a single point on those. Where 17 saddles from the same search were set against experiments, mostly for small molecules on silicon and metals, r²SCAN+rVV10's energy from the gas was off by 0.38 eV on average (70% of their mean size), and too low in 16. Against seven measured activation energies of eliminations from silanes, halodisilanes and germanes in the gas, r²SCAN+rVV10 with zero-point terms was off by 0.18 eV on average (8%), and missed our mark on the changes between like reactions (0.28 eV off, or about 100% of their mean size). On those molecules ωB97M-V (7%) and CCSD(T) (5%) met our marks. The highest step of one atom's removal didn't predict the measured activation energies of eight whole etches of Si and SiO₂, and missed our mark. Three of those, all by halogens or their atoms, had a stage for which no path to a stable product was found, and the other five were off by 0.8 eV on average (about 80%). RPBE has no dispersion term, so can put a state that dispersion binds, as it does a large adsorbed molecule, far too high. The methods' agreement is therefore also counted without it. A value “on a cluster” is a hybrid's on the slab, corrected to the named method on a cluster that is cut from it, and so isn't independent of that hybrid's."}, {"for": ["1, (*Si)₂SiF₂, bond to *Si (a back bond)"], "about": "Plane-wave PAW DFT on slabs in the DFT code, with no zero-point terms. A learned potential proposed the structures, r²SCAN+rVV10 converged them, and any other method is a single point on those. Where 17 saddles from the same search were set against experiments, mostly for small molecules on silicon and metals, r²SCAN+rVV10's energy from the gas was off by 0.38 eV on average (70% of their mean size), and too low in 16. Against seven measured activation energies of eliminations from silanes, halodisilanes and germanes in the gas, r²SCAN+rVV10 with zero-point terms was off by 0.18 eV on average (8%), and missed our mark on the changes between like reactions (0.28 eV off, or about 100% of their mean size). On those molecules ωB97M-V (7%) and CCSD(T) (5%) met our marks. The highest step of one atom's removal didn't predict the measured activation energies of eight whole etches of Si and SiO₂, and missed our mark. Three of those, all by halogens or their atoms, had a stage for which no path to a stable product was found, and the other five were off by 0.8 eV on average (about 80%). RPBE has no dispersion term, so can put a state that dispersion binds, as it does a large adsorbed molecule, far too high. The methods' agreement is therefore also counted without it."}], "members": [{"member": "0, (*Si)₂(*SiH)SiF, bond to *Si (a back bond)", "note": "Its own record lists a doubt. On its path the second molecule reacts by itself, and relays no proton, and the first only takes its place afterwards.", "r²SCAN+rVV10": 1.32, "CCSD(T) on a cluster": 1.65, "HSE06-D3(BJ)": 1.57, "rev-vdW-DF2": 1.25, "RPBE": 1.64, "ωB97M-V": 1.49}, {"member": "0, (*Si)₂(*SiH)SiF, bond to *SiH (a dimer bond)", "note": "Other bonds changed too, so its value isn't this step's. The surface after the step has H84 on the far side of Si52 from the bond that parted."}, {"member": "1, (*Si)₂SiF₂, bond to *Si (a back bond)", "note": "Its own record lists a doubt.", "r²SCAN+rVV10": 1.53, "HSE06-D3(BJ)": 1.81, "rev-vdW-DF2": 1.48, "RPBE": 1.85, "ωB97M-V": 1.89}, {"member": "2, (*Si)SiF₃, bond to *Si (a back bond)", "note": "Its own record lists a doubt. On its path the second molecule reacts by itself, and relays no proton, and the first only takes its place afterwards. Earlier steps left its group in a pit, and the value includes the relief of any strain there.", "r²SCAN+rVV10": 1.56, "CCSD(T) on a cluster": 1.9, "HSE06-D3(BJ)": 1.82, "rev-vdW-DF2": 1.58, "RPBE": 1.83, "ωB97M-V": 1.78}], "agreement": {"margin": 0.03, "all methods but CCSD(T) on a cluster and RPBE": {"on_each_member's_sign": {"agree": 3, "disagree": 0}, "on_each_pair's_order": {"agree": 2, "disagree": 1}}, "all methods": {"on_each_member's_sign": {"agree": 3, "disagree": 0}, "on_each_pair's_order": {"agree": 2, "disagree": 1}}, "HSE06-D3(BJ) against r²SCAN+rVV10": {"on_each_member's_sign": {"agree": 3, "disagree": 0}, "on_each_pair's_order": {"agree": 2, "disagree": 0, "too_close_to_tell": 1}, "mean_difference": 0.263, "mean_absolute_difference_as_percent_of_the_mean_size": 17.9, "mean_absolute_difference_in_changes_between_members_as_percent_of_their_mean_size": 12.5}, "rev-vdW-DF2 against r²SCAN+rVV10": {"on_each_member's_sign": {"agree": 3, "disagree": 0}, "on_each_pair's_order": {"agree": 2, "disagree": 0, "too_close_to_tell": 1}, "mean_difference": -0.0333, "mean_absolute_difference_as_percent_of_the_mean_size": 3.2, "mean_absolute_difference_in_changes_between_members_as_percent_of_their_mean_size": 37.5}, "ωB97M-V against r²SCAN+rVV10": {"on_each_member's_sign": {"agree": 3, "disagree": 0}, "on_each_pair's_order": {"agree": 2, "disagree": 0, "too_close_to_tell": 1}, "mean_difference": 0.25, "mean_absolute_difference_as_percent_of_the_mean_size": 17.0, "mean_absolute_difference_in_changes_between_members_as_percent_of_their_mean_size": 79.2}, "RPBE against r²SCAN+rVV10": {"on_each_member's_sign": {"agree": 3, "disagree": 0}, "on_each_pair's_order": {"agree": 2, "disagree": 0, "too_close_to_tell": 1}, "mean_difference": 0.303, "mean_absolute_difference_as_percent_of_the_mean_size": 20.6, "mean_absolute_difference_in_changes_between_members_as_percent_of_their_mean_size": 20.8}, "CCSD(T) on a cluster against r²SCAN+rVV10": {"on_each_member's_sign": {"agree": 2, "disagree": 0}, "on_each_pair's_order": {"agree": 1, "disagree": 0}, "mean_difference": 0.335, "mean_absolute_difference_as_percent_of_the_mean_size": 23.3, "mean_absolute_difference_in_changes_between_members_as_percent_of_their_mean_size": 4.2}}}, {"quantity": "the largest rise on the whole way from the reactants to the products, any desorption included, in eV", "methods_and_checks": [{"for": ["0, (*Si)₂(*SiH)SiF, bond to *Si (a back bond)", "0, (*Si)₂(*SiH)SiF, bond to *SiH (a dimer bond)", "2, (*Si)SiF₃, bond to *Si (a back bond)"], "about": "Plane-wave PAW DFT on slabs in the DFT code, with no zero-point terms. A learned potential proposed the structures, r²SCAN+rVV10 converged them, and any other method is a single point on those. Where 17 saddles from the same search were set against experiments, mostly for small molecules on silicon and metals, r²SCAN+rVV10's energy from the gas was off by 0.38 eV on average (70% of their mean size), and too low in 16. Against seven measured activation energies of eliminations from silanes, halodisilanes and germanes in the gas, r²SCAN+rVV10 with zero-point terms was off by 0.18 eV on average (8%), and missed our mark on the changes between like reactions (0.28 eV off, or about 100% of their mean size). On those molecules ωB97M-V (7%) and CCSD(T) (5%) met our marks. The highest step of one atom's removal didn't predict the measured activation energies of eight whole etches of Si and SiO₂, and missed our mark. Three of those, all by halogens or their atoms, had a stage for which no path to a stable product was found, and the other five were off by 0.8 eV on average (about 80%). RPBE has no dispersion term, so can put a state that dispersion binds, as it does a large adsorbed molecule, far too high. The methods' agreement is therefore also counted without it. A value “on a cluster” is a hybrid's on the slab, corrected to the named method on a cluster that is cut from it, and so isn't independent of that hybrid's."}, {"for": ["1, (*Si)₂SiF₂, bond to *Si (a back bond)"], "about": "Plane-wave PAW DFT on slabs in the DFT code, with no zero-point terms. A learned potential proposed the structures, r²SCAN+rVV10 converged them, and any other method is a single point on those. Where 17 saddles from the same search were set against experiments, mostly for small molecules on silicon and metals, r²SCAN+rVV10's energy from the gas was off by 0.38 eV on average (70% of their mean size), and too low in 16. Against seven measured activation energies of eliminations from silanes, halodisilanes and germanes in the gas, r²SCAN+rVV10 with zero-point terms was off by 0.18 eV on average (8%), and missed our mark on the changes between like reactions (0.28 eV off, or about 100% of their mean size). On those molecules ωB97M-V (7%) and CCSD(T) (5%) met our marks. The highest step of one atom's removal didn't predict the measured activation energies of eight whole etches of Si and SiO₂, and missed our mark. Three of those, all by halogens or their atoms, had a stage for which no path to a stable product was found, and the other five were off by 0.8 eV on average (about 80%). RPBE has no dispersion term, so can put a state that dispersion binds, as it does a large adsorbed molecule, far too high. The methods' agreement is therefore also counted without it."}], "members": [{"member": "0, (*Si)₂(*SiH)SiF, bond to *Si (a back bond)", "note": "Its own record lists a doubt. On its path the second molecule reacts by itself, and relays no proton, and the first only takes its place afterwards.", "r²SCAN+rVV10": 1.32, "CCSD(T) on a cluster": 1.65, "HSE06-D3(BJ)": 1.57, "rev-vdW-DF2": 1.25, "RPBE": 1.64, "ωB97M-V": 1.49}, {"member": "0, (*Si)₂(*SiH)SiF, bond to *SiH (a dimer bond)", "note": "Other bonds changed too, so its value isn't this step's. The surface after the step has H84 on the far side of Si52 from the bond that parted."}, {"member": "1, (*Si)₂SiF₂, bond to *Si (a back bond)", "note": "Its own record lists a doubt.", "r²SCAN+rVV10": 1.53, "HSE06-D3(BJ)": 1.81, "rev-vdW-DF2": 1.48, "RPBE": 1.85, "ωB97M-V": 1.89}, {"member": "2, (*Si)SiF₃, bond to *Si (a back bond)", "note": "Its own record lists a doubt. On its path the second molecule reacts by itself, and relays no proton, and the first only takes its place afterwards. Earlier steps left its group in a pit, and the value includes the relief of any strain there.", "r²SCAN+rVV10": 1.56, "CCSD(T) on a cluster": 1.9, "HSE06-D3(BJ)": 1.82, "rev-vdW-DF2": 1.58, "RPBE": 1.83, "ωB97M-V": 1.78}], "agreement": {"margin": 0.03, "all methods but CCSD(T) on a cluster and RPBE": {"on_each_member's_sign": {"agree": 3, "disagree": 0}, "on_each_pair's_order": {"agree": 2, "disagree": 1}}, "all methods": {"on_each_member's_sign": {"agree": 3, "disagree": 0}, "on_each_pair's_order": {"agree": 2, "disagree": 1}}, "HSE06-D3(BJ) against r²SCAN+rVV10": {"on_each_member's_sign": {"agree": 3, "disagree": 0}, "on_each_pair's_order": {"agree": 2, "disagree": 0, "too_close_to_tell": 1}, "mean_difference": 0.263, "mean_absolute_difference_as_percent_of_the_mean_size": 17.9, "mean_absolute_difference_in_changes_between_members_as_percent_of_their_mean_size": 12.5}, "rev-vdW-DF2 against r²SCAN+rVV10": {"on_each_member's_sign": {"agree": 3, "disagree": 0}, "on_each_pair's_order": {"agree": 2, "disagree": 0, "too_close_to_tell": 1}, "mean_difference": -0.0333, "mean_absolute_difference_as_percent_of_the_mean_size": 3.2, "mean_absolute_difference_in_changes_between_members_as_percent_of_their_mean_size": 37.5}, "ωB97M-V against r²SCAN+rVV10": {"on_each_member's_sign": {"agree": 3, "disagree": 0}, "on_each_pair's_order": {"agree": 2, "disagree": 0, "too_close_to_tell": 1}, "mean_difference": 0.25, "mean_absolute_difference_as_percent_of_the_mean_size": 17.0, "mean_absolute_difference_in_changes_between_members_as_percent_of_their_mean_size": 79.2}, "RPBE against r²SCAN+rVV10": {"on_each_member's_sign": {"agree": 3, "disagree": 0}, "on_each_pair's_order": {"agree": 2, "disagree": 0, "too_close_to_tell": 1}, "mean_difference": 0.303, "mean_absolute_difference_as_percent_of_the_mean_size": 20.6, "mean_absolute_difference_in_changes_between_members_as_percent_of_their_mean_size": 20.8}, "CCSD(T) on a cluster against r²SCAN+rVV10": {"on_each_member's_sign": {"agree": 2, "disagree": 0}, "on_each_pair's_order": {"agree": 1, "disagree": 0}, "mean_difference": 0.335, "mean_absolute_difference_as_percent_of_the_mean_size": 23.3, "mean_absolute_difference_in_changes_between_members_as_percent_of_their_mean_size": 4.2}}}, {"quantity": "the saddle's energy from the gas, in eV", "methods_and_checks": [{"for": ["0, (*Si)₂(*SiH)SiF, bond to *Si (a back bond)", "0, (*Si)₂(*SiH)SiF, bond to *SiH (a dimer bond)", "2, (*Si)SiF₃, bond to *Si (a back bond)"], "about": "Plane-wave PAW DFT on slabs in the DFT code, with no zero-point terms. A learned potential proposed the structures, r²SCAN+rVV10 converged them, and any other method is a single point on those. Where 17 saddles from the same search were set against experiments, mostly for small molecules on silicon and metals, r²SCAN+rVV10's energy from the gas was off by 0.38 eV on average (70% of their mean size), and too low in 16. Against seven measured activation energies of eliminations from silanes, halodisilanes and germanes in the gas, r²SCAN+rVV10 with zero-point terms was off by 0.18 eV on average (8%), and missed our mark on the changes between like reactions (0.28 eV off, or about 100% of their mean size). On those molecules ωB97M-V (7%) and CCSD(T) (5%) met our marks. The highest step of one atom's removal didn't predict the measured activation energies of eight whole etches of Si and SiO₂, and missed our mark. Three of those, all by halogens or their atoms, had a stage for which no path to a stable product was found, and the other five were off by 0.8 eV on average (about 80%). RPBE has no dispersion term, so can put a state that dispersion binds, as it does a large adsorbed molecule, far too high. The methods' agreement is therefore also counted without it. A value “on a cluster” is a hybrid's on the slab, corrected to the named method on a cluster that is cut from it, and so isn't independent of that hybrid's."}, {"for": ["1, (*Si)₂SiF₂, bond to *Si (a back bond)"], "about": "Plane-wave PAW DFT on slabs in the DFT code, with no zero-point terms. A learned potential proposed the structures, r²SCAN+rVV10 converged them, and any other method is a single point on those. Where 17 saddles from the same search were set against experiments, mostly for small molecules on silicon and metals, r²SCAN+rVV10's energy from the gas was off by 0.38 eV on average (70% of their mean size), and too low in 16. Against seven measured activation energies of eliminations from silanes, halodisilanes and germanes in the gas, r²SCAN+rVV10 with zero-point terms was off by 0.18 eV on average (8%), and missed our mark on the changes between like reactions (0.28 eV off, or about 100% of their mean size). On those molecules ωB97M-V (7%) and CCSD(T) (5%) met our marks. The highest step of one atom's removal didn't predict the measured activation energies of eight whole etches of Si and SiO₂, and missed our mark. Three of those, all by halogens or their atoms, had a stage for which no path to a stable product was found, and the other five were off by 0.8 eV on average (about 80%). RPBE has no dispersion term, so can put a state that dispersion binds, as it does a large adsorbed molecule, far too high. The methods' agreement is therefore also counted without it."}], "members": [{"member": "0, (*Si)₂(*SiH)SiF, bond to *Si (a back bond)", "note": "Its own record lists a doubt. On its path the second molecule reacts by itself, and relays no proton, and the first only takes its place afterwards.", "r²SCAN+rVV10": 0.53, "CCSD(T) on a cluster": 0.95, "HSE06-D3(BJ)": 0.89, "rev-vdW-DF2": 0.55, "RPBE": 1.43, "ωB97M-V": 0.75}, {"member": "0, (*Si)₂(*SiH)SiF, bond to *SiH (a dimer bond)", "note": "Other bonds changed too, so its value isn't this step's. The surface after the step has H84 on the far side of Si52 from the bond that parted."}, {"member": "1, (*Si)₂SiF₂, bond to *Si (a back bond)", "note": "Its own record lists a doubt.", "r²SCAN+rVV10": 0.82, "HSE06-D3(BJ)": 1.21, "rev-vdW-DF2": 0.88, "RPBE": 1.68, "ωB97M-V": 1.24}, {"member": "2, (*Si)SiF₃, bond to *Si (a back bond)", "note": "Its own record lists a doubt. On its path the second molecule reacts by itself, and relays no proton, and the first only takes its place afterwards. Earlier steps left its group in a pit, and the value includes the relief of any strain there.", "r²SCAN+rVV10": 0.83, "CCSD(T) on a cluster": 1.27, "HSE06-D3(BJ)": 1.2, "rev-vdW-DF2": 0.95, "RPBE": 1.69, "ωB97M-V": 1.12}], "agreement": {"margin": 0.03, "all methods but CCSD(T) on a cluster and RPBE": {"on_each_member's_sign": {"agree": 3, "disagree": 0}, "on_each_pair's_order": {"agree": 2, "disagree": 1}}, "all methods": {"on_each_member's_sign": {"agree": 3, "disagree": 0}, "on_each_pair's_order": {"agree": 2, "disagree": 1}}, "HSE06-D3(BJ) against r²SCAN+rVV10": {"on_each_member's_sign": {"agree": 3, "disagree": 0}, "on_each_pair's_order": {"agree": 2, "disagree": 0, "too_close_to_tell": 1}, "mean_difference": 0.373, "mean_absolute_difference_as_percent_of_the_mean_size": 51.4, "mean_absolute_difference_in_changes_between_members_as_percent_of_their_mean_size": 10.0}, "rev-vdW-DF2 against r²SCAN+rVV10": {"on_each_member's_sign": {"agree": 3, "disagree": 0}, "on_each_pair's_order": {"agree": 2, "disagree": 0, "too_close_to_tell": 1}, "mean_difference": 0.0667, "mean_absolute_difference_as_percent_of_the_mean_size": 9.2, "mean_absolute_difference_in_changes_between_members_as_percent_of_their_mean_size": 33.3}, "ωB97M-V against r²SCAN+rVV10": {"on_each_member's_sign": {"agree": 3, "disagree": 0}, "on_each_pair's_order": {"agree": 2, "disagree": 0, "too_close_to_tell": 1}, "mean_difference": 0.31, "mean_absolute_difference_as_percent_of_the_mean_size": 42.7, "mean_absolute_difference_in_changes_between_members_as_percent_of_their_mean_size": 66.7}, "RPBE against r²SCAN+rVV10": {"on_each_member's_sign": {"agree": 3, "disagree": 0}, "on_each_pair's_order": {"agree": 2, "disagree": 0, "too_close_to_tell": 1}, "mean_difference": 0.873, "mean_absolute_difference_as_percent_of_the_mean_size": 120.2, "mean_absolute_difference_in_changes_between_members_as_percent_of_their_mean_size": 13.3}, "CCSD(T) on a cluster against r²SCAN+rVV10": {"on_each_member's_sign": {"agree": 2, "disagree": 0}, "on_each_pair's_order": {"agree": 1, "disagree": 0}, "mean_difference": 0.43, "mean_absolute_difference_as_percent_of_the_mean_size": 63.2, "mean_absolute_difference_in_changes_between_members_as_percent_of_their_mean_size": 6.7}}}, {"quantity": "the adsorption energy, in eV", "methods_and_checks": [{"for": ["0, (*Si)₂(*SiH)SiF, bond to *Si (a back bond)", "0, (*Si)₂(*SiH)SiF, bond to *SiH (a dimer bond)", "2, (*Si)SiF₃, bond to *Si (a back bond)"], "about": "Plane-wave PAW DFT on slabs in the DFT code, with no zero-point terms. A learned potential proposed the structures, r²SCAN+rVV10 converged them, and any other method is a single point on those. Where 17 saddles from the same search were set against experiments, mostly for small molecules on silicon and metals, r²SCAN+rVV10's energy from the gas was off by 0.38 eV on average (70% of their mean size), and too low in 16. Against seven measured activation energies of eliminations from silanes, halodisilanes and germanes in the gas, r²SCAN+rVV10 with zero-point terms was off by 0.18 eV on average (8%), and missed our mark on the changes between like reactions (0.28 eV off, or about 100% of their mean size). On those molecules ωB97M-V (7%) and CCSD(T) (5%) met our marks. The highest step of one atom's removal didn't predict the measured activation energies of eight whole etches of Si and SiO₂, and missed our mark. Three of those, all by halogens or their atoms, had a stage for which no path to a stable product was found, and the other five were off by 0.8 eV on average (about 80%). RPBE has no dispersion term, so can put a state that dispersion binds, as it does a large adsorbed molecule, far too high. The methods' agreement is therefore also counted without it. A value “on a cluster” is a hybrid's on the slab, corrected to the named method on a cluster that is cut from it, and so isn't independent of that hybrid's."}, {"for": ["1, (*Si)₂SiF₂, bond to *Si (a back bond)"], "about": "Plane-wave PAW DFT on slabs in the DFT code, with no zero-point terms. A learned potential proposed the structures, r²SCAN+rVV10 converged them, and any other method is a single point on those. Where 17 saddles from the same search were set against experiments, mostly for small molecules on silicon and metals, r²SCAN+rVV10's energy from the gas was off by 0.38 eV on average (70% of their mean size), and too low in 16. Against seven measured activation energies of eliminations from silanes, halodisilanes and germanes in the gas, r²SCAN+rVV10 with zero-point terms was off by 0.18 eV on average (8%), and missed our mark on the changes between like reactions (0.28 eV off, or about 100% of their mean size). On those molecules ωB97M-V (7%) and CCSD(T) (5%) met our marks. The highest step of one atom's removal didn't predict the measured activation energies of eight whole etches of Si and SiO₂, and missed our mark. Three of those, all by halogens or their atoms, had a stage for which no path to a stable product was found, and the other five were off by 0.8 eV on average (about 80%). RPBE has no dispersion term, so can put a state that dispersion binds, as it does a large adsorbed molecule, far too high. The methods' agreement is therefore also counted without it."}], "members": [{"member": "0, (*Si)₂(*SiH)SiF, bond to *Si (a back bond)", "note": "Its own record lists a doubt. On its path the second molecule reacts by itself, and relays no proton, and the first only takes its place afterwards.", "r²SCAN+rVV10": -0.79, "CCSD(T) on a cluster": -0.7, "HSE06-D3(BJ)": -0.69, "rev-vdW-DF2": -0.7, "RPBE": -0.21, "ωB97M-V": -0.74}, {"member": "0, (*Si)₂(*SiH)SiF, bond to *SiH (a dimer bond)", "note": "Its own record lists a doubt. The surface after the step has H84 on the far side of Si52 from the bond that parted.", "r²SCAN+rVV10": -0.73, "rev-vdW-DF2": -0.65, "RPBE": -0.26}, {"member": "1, (*Si)₂SiF₂, bond to *Si (a back bond)", "note": "Its own record lists a doubt.", "r²SCAN+rVV10": -0.71, "HSE06-D3(BJ)": -0.6, "rev-vdW-DF2": -0.61, "RPBE": -0.17, "ωB97M-V": -0.65}, {"member": "2, (*Si)SiF₃, bond to *Si (a back bond)", "note": "Its own record lists a doubt. On its path the second molecule reacts by itself, and relays no proton, and the first only takes its place afterwards. Earlier steps left its group in a pit, and the value includes the relief of any strain there.", "r²SCAN+rVV10": -0.73, "RPBE": -0.14, "ωB97M-V": -0.66}]}, {"quantity": "the reaction energy, in eV", "methods_and_checks": [{"for": ["0, (*Si)₂(*SiH)SiF, bond to *Si (a back bond)", "0, (*Si)₂(*SiH)SiF, bond to *SiH (a dimer bond)", "2, (*Si)SiF₃, bond to *Si (a back bond)"], "about": "Plane-wave PAW DFT on slabs in the DFT code, with no zero-point terms. A learned potential proposed the structures, r²SCAN+rVV10 converged them, and any other method is a single point on those. Where 17 saddles from the same search were set against experiments, mostly for small molecules on silicon and metals, r²SCAN+rVV10's energy from the gas was off by 0.38 eV on average (70% of their mean size), and too low in 16. Against seven measured activation energies of eliminations from silanes, halodisilanes and germanes in the gas, r²SCAN+rVV10 with zero-point terms was off by 0.18 eV on average (8%), and missed our mark on the changes between like reactions (0.28 eV off, or about 100% of their mean size). On those molecules ωB97M-V (7%) and CCSD(T) (5%) met our marks. The highest step of one atom's removal didn't predict the measured activation energies of eight whole etches of Si and SiO₂, and missed our mark. Three of those, all by halogens or their atoms, had a stage for which no path to a stable product was found, and the other five were off by 0.8 eV on average (about 80%). RPBE has no dispersion term, so can put a state that dispersion binds, as it does a large adsorbed molecule, far too high. The methods' agreement is therefore also counted without it. A value “on a cluster” is a hybrid's on the slab, corrected to the named method on a cluster that is cut from it, and so isn't independent of that hybrid's."}, {"for": ["1, (*Si)₂SiF₂, bond to *Si (a back bond)"], "about": "Plane-wave PAW DFT on slabs in the DFT code, with no zero-point terms. A learned potential proposed the structures, r²SCAN+rVV10 converged them, and any other method is a single point on those. Where 17 saddles from the same search were set against experiments, mostly for small molecules on silicon and metals, r²SCAN+rVV10's energy from the gas was off by 0.38 eV on average (70% of their mean size), and too low in 16. Against seven measured activation energies of eliminations from silanes, halodisilanes and germanes in the gas, r²SCAN+rVV10 with zero-point terms was off by 0.18 eV on average (8%), and missed our mark on the changes between like reactions (0.28 eV off, or about 100% of their mean size). On those molecules ωB97M-V (7%) and CCSD(T) (5%) met our marks. The highest step of one atom's removal didn't predict the measured activation energies of eight whole etches of Si and SiO₂, and missed our mark. Three of those, all by halogens or their atoms, had a stage for which no path to a stable product was found, and the other five were off by 0.8 eV on average (about 80%). RPBE has no dispersion term, so can put a state that dispersion binds, as it does a large adsorbed molecule, far too high. The methods' agreement is therefore also counted without it."}], "members": [{"member": "0, (*Si)₂(*SiH)SiF, bond to *Si (a back bond)", "note": "Its own record lists a doubt. On its path the second molecule reacts by itself, and relays no proton, and the first only takes its place afterwards.", "r²SCAN+rVV10": -0.87, "CCSD(T) on a cluster": -0.79, "HSE06-D3(BJ)": -0.64, "rev-vdW-DF2": -0.74, "RPBE": -0.33, "ωB97M-V": -0.89}, {"member": "0, (*Si)₂(*SiH)SiF, bond to *SiH (a dimer bond)", "note": "Its own record lists a doubt. It's to the lowest product found. The path's own is +0.37 eV in r²SCAN+rVV10.", "r²SCAN+rVV10": -1.59, "CCSD(T) on a cluster": -1.57, "HSE06-D3(BJ)": -1.38, "rev-vdW-DF2": -1.43, "RPBE": -0.97, "ωB97M-V": -1.64}, {"member": "1, (*Si)₂SiF₂, bond to *Si (a back bond)", "note": "Its own record lists a doubt.", "r²SCAN+rVV10": -1.29, "HSE06-D3(BJ)": -1.06, "rev-vdW-DF2": -1.11, "RPBE": -0.73, "ωB97M-V": -1.32}, {"member": "2, (*Si)SiF₃, bond to *Si (a back bond)", "note": "Its own record lists a doubt. On its path the second molecule reacts by itself, and relays no proton, and the first only takes its place afterwards. Earlier steps left its group in a pit, and the value includes the relief of any strain there.", "r²SCAN+rVV10": -1.5, "CCSD(T) on a cluster": -1.54, "HSE06-D3(BJ)": -1.29, "rev-vdW-DF2": -1.37, "RPBE": -1.81, "ωB97M-V": -1.46}], "agreement": {"margin": 0.03, "all methods but CCSD(T) on a cluster and RPBE": {"on_each_member's_sign": {"agree": 4, "disagree": 0}, "on_each_pair's_order": {"agree": 6, "disagree": 0}}, "all methods": {"on_each_member's_sign": {"agree": 4, "disagree": 0}, "on_each_pair's_order": {"agree": 5, "disagree": 1}}, "HSE06-D3(BJ) against r²SCAN+rVV10": {"on_each_member's_sign": {"agree": 4, "disagree": 0}, "on_each_pair's_order": {"agree": 6, "disagree": 0}, "mean_difference": 0.22, "mean_absolute_difference_as_percent_of_the_mean_size": 16.8, "mean_absolute_difference_in_changes_between_members_as_percent_of_their_mean_size": 3.4}, "rev-vdW-DF2 against r²SCAN+rVV10": {"on_each_member's_sign": {"agree": 4, "disagree": 0}, "on_each_pair's_order": {"agree": 6, "disagree": 0}, "mean_difference": 0.15, "mean_absolute_difference_as_percent_of_the_mean_size": 11.4, "mean_absolute_difference_in_changes_between_members_as_percent_of_their_mean_size": 7.6}, "ωB97M-V against r²SCAN+rVV10": {"on_each_member's_sign": {"agree": 4, "disagree": 0}, "on_each_pair's_order": {"agree": 6, "disagree": 0}, "mean_difference": -0.015, "mean_absolute_difference_as_percent_of_the_mean_size": 2.7, "mean_absolute_difference_in_changes_between_members_as_percent_of_their_mean_size": 11.8}, "RPBE against r²SCAN+rVV10": {"on_each_member's_sign": {"agree": 4, "disagree": 0}, "on_each_pair's_order": {"agree": 5, "disagree": 1}, "mean_difference": 0.353, "mean_absolute_difference_as_percent_of_the_mean_size": 38.7, "mean_absolute_difference_in_changes_between_members_as_percent_of_their_mean_size": 118.6}, "CCSD(T) on a cluster against r²SCAN+rVV10": {"on_each_member's_sign": {"agree": 3, "disagree": 0}, "on_each_pair's_order": {"agree": 2, "disagree": 0, "too_close_to_tell": 1}, "mean_difference": 0.02, "mean_absolute_difference_as_percent_of_the_mean_size": 3.5, "mean_absolute_difference_in_changes_between_members_as_percent_of_their_mean_size": 16.7}}}]}